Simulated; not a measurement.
{"formula": "Sc3RhGa3Sn2", "space_group": "P-62m", "property": "Mössbauer parameters", "of": {"nucleus": "119Sn"}, "method": {"name": "r²SCAN", "program": "dft", "known_error": "In our tests its isomer shifts missed 27 measured ones by 0.12 mm/s on average, and its splittings were typically a quarter off, and too large for tin(II)."}, "notes": ["The parameters are for atoms at rest. Velocities are for the γ ray of 23.87 keV. The splitting has the sign of eQVzz, for the excited level's tabulated quadrupole moment Q of −132 mb (Stone, IAEA, INDC(NDS)-0833, 2021).", "The isomer shift is against CaSnO₃ or SnO₂, from the density at the nucleus by a straight line that is fitted to the measured shifts of 27 sites. How well it ranks similar crystals hasn't been tested.", "Spin–orbit coupling is left out, which can move the gradients at and beside Sn. In our tests it moved some heavy elements' by next to nothing, and Bi's in Bi₂Se₃ by over half."], "structure": {"cell": {"a": 6.983, "c": 4.137}, "sites": [["Sc", "3f", 0.3875, 0, 0], ["Rh", "1a", 0, 0, 0], ["Ga", "3g", 0.7724, 0, 0.5], ["Sn", "2d", "1/3", "2/3", 0.5]], "relaxed_in": "r²SCAN", "starting_structure": "a calculated one from the Alexandria database"}, "values": {"sites": {"Sn": {"isomer_shift_mm_per_s": 1.75, "quadrupole_splitting_mm_per_s": 1.1, "Vzz_1e21_V_per_m2": -13.3, "asymmetry": 0, "Vzz_axis": "along c"}}}, "ground_state": {"method": "r²SCAN", "program": "dft", "energy_above_hull_meV_per_atom": 44, "magnetic_order": "none"}, "notes_on_the_results": {"notes": ["By Löwdin's projections, Sn's valence shell holds 1.28 s and 3.15 p electrons, of which the p orbital along the axis of Vzz holds 1.21 electrons, and the two across it 0.97 each on average. These counts move charge from anions to cations, so they compare only between sites with like neighbours, and to about 0.03 electron. In our tests such counts followed large changes of a gradient, but not always those of about 10%. In a few test crystals an s electron was worth about +3.6 mm/s of shift, and a p electron −0.4."]}, "run_times": {"this_property": ["r²SCAN single point with electric field gradients (9 atoms, 2,880 k-points): 21 s on 16 vCPUs (AMD EPYC).", "r²SCAN single point with electric field gradients (9 atoms, 1,215 k-points): 39 s on 4 vCPUs (AMD EPYC).", "r²SCAN single point (9 atoms, 588 k-points): 32 s on 4 vCPUs (AMD EPYC).", "Together these used 10 vCPU-minutes."]}}